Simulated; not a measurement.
{"formula": "C32H30CoN2O10", "space_group": "P-1", "property": "Bader charges", "method": {"name": "r²SCAN+rVV10, with Bader's analysis of the density", "program": "our DFT code", "known_error": "In our tests on over 100 crystals, our DFT code's and VASP's mean charges of an element differed by 0.01 e in the median, and by about 0.3 e at most, in perchlorates, where our DFT code's match a calculation with all the electrons."}, "notes": ["Sites are numbered by element in the order of the structure's list, and are given only where an element's atoms differ by 0.05 e or more.", "A Bader charge is not an oxidation state: in a salt it's usually smaller, and in an alloy it also counts how the atoms share the space.", "Our own script averages the atoms' charges, and gives any maximum of the density on a bond between two like atoms of a non-metal or metalloid to those atoms.", "The remaining notes are on the crystal's structure and ground state.", "Without a U, the gap in r²SCAN+rVV10 of a compound with moments on an open d shell can be several times too narrow.", "r²SCAN+rVV10 can choose the wrong magnetic order, or give one to a crystal that really has none."], "caution": "The crystal's structure or ground state is in some doubt; see the notes after the results.", "values": {"mean_charges_e": {"N": -1.33, "H": 0.15, "Co": 1.42, "C": 0.28, "O": -1.23}, "charges_of_unlike_sites_e": {"H1": 0.09, "H2": 0.06, "H3": 0.04, "H4": 0.05, "H5": 0.07, "H6": 0.07, "H7": 0.64, "H8": 0.11, "H9": 0.09, "H10": 0.08, "H11": 0.09, "H12": 0.08, "H13": 0.05, "H14": 0.64, "H15": 0.08, "C1": -0.01, "C2": 0.02, "C3": 1.71, "C4": 0.51, "C5": -0.04, "C6": -0.02, "C7": 0.51, "C8": -0.04, "C9": 0.45, "C10": -0.04, "C11": -0.01, "C12": 0.0, "C13": 1.6, "C14": -0.05, "C15": -0.01, "C16": -0.03, "O1": -1.27, "O2": -1.28, "O3": -1.1, "O4": -1.28, "O5": -1.24}, "mean_basin_volumes_Å3": {"N": 13.7, "H": 5.7, "Co": 9.4, "C": 9.7, "O": 16.8}}, "structure": {"cell": {"a": 5.332, "b": 10.142, "c": 13.512, "alpha": 94.15, "beta": 100.11, "gamma": 99.21}, "sites": [["N", "2i", 0.0265, 0.9715, 0.8412], ["H", "2i", 0.0555, 0.5132, 0.1623], ["H", "2i", 0.0617, 0.6572, 0.5907], ["H", "2i", 0.1167, 0.1498, 0.5172], ["H", "2i", 0.2171, 0.9168, 0.5073], ["H", "2i", 0.1687, 0.7311, 0.773], ["H", "2i", 0.2575, 0.4723, 0.5197], ["H", "2i", 0.2765, 0.2179, 0.007], ["H", "2i", 0.3459, 0.133, 0.1943], ["H", "2i", 0.3585, 0.165, 0.3793], ["H", "2i", 0.3268, 0.5643, 0.0371], ["H", "2i", 0.4051, 0.0702, 0.859], ["H", "2i", 0.4181, 0.0571, 0.6776], ["H", "2i", 0.5107, 0.7062, 0.1163], ["H", "2i", 0.5072, 0.1344, 0.0067], ["H", "2i", 0.5095, 0.3666, 0.1127], ["Co", "1a", 0, 0, 0], ["C", "2i", 0.0293, 0.9448, 0.6327], ["C", "2i", 0.0295, 0.9347, 0.5218], ["C", "2i", 0.1177, 0.7243, 0.05], ["C", "2i", 0.1806, 0.093, 0.2259], ["C", "2i", 0.1863, 0.1096, 0.3291], ["C", "2i", 0.196, 0.6095, 0.6396], ["C", "2i", 0.2358, 0.0221, 0.8044], ["C", "2i", 0.2436, 0.0127, 0.7024], ["C", "2i", 0.2473, 0.5759, 0.1844], ["C", "2i", 0.2598, 0.6528, 0.7429], ["C", "2i", 0.319, 0.6444, 0.0949], ["C", "2i", 0.3057, 0.5075, 0.5994], ["C", "2i", 0.381, 0.6586, 0.3538], ["C", "2i", 0.4457, 0.5003, 0.2332], ["C", "2i", 0.4399, 0.5984, 0.8078], ["C", "2i", 0.4834, 0.4532, 0.665], ["O", "2i", 0.1155, 0.3289, 0.9647], ["O", "2i", 0.2012, 0.842, 0.0286], ["O", "2i", 0.2286, 0.6754, 0.265], ["O", "2i", 0.3433, 0.1363, 0.0306], ["O", "2i", 0.3946, 0.7306, 0.4306]], "relaxed_in": "r²SCAN+rVV10", "starting_structure": "a measured one from the Crystallography Open Database"}, "ground_state": {"method": "r²SCAN+rVV10", "program": "our DFT code", "energy_above_hull_meV_per_atom": 169, "magnetic_order": "ferromagnetic", "kind_of_order_is_decided_in_this_method": false}, "notes_on_the_results": {"notes": ["The basins leave out 3% of the cell, where the density is under 0.001 electrons per bohr³.", "The remaining notes are on the crystal's structure and ground state.", "Its volume ends 6% smaller than in the measured structure from which it began. The calculation leaves out thermal and zero-point expansion.", "The magnetic order is undecided, since the lowest states are too close to rank with confidence."]}, "run_times": {"this_property": ["Our DFT code, r²SCAN+rVV10 single point with Bader charges (75 atoms, 72 k-points, spin-polarised): 3.9 min on 16 vCPUs (AMD EPYC)."]}}